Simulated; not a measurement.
{"formula": "LaAuO2", "space_group": "P6_3/mmc", "property": "electric field gradients and quadrupole couplings", "method": {"name": "r²SCAN", "program": "dft", "known_error": "These runs use's own PAW data, which differ from the ground state's."}, "notes": ["The gradients are for atoms at rest. Vzz is the tensor's principal value of largest size. A coupling is the size of eQVzz/h, for the isotope's tabulated quadrupole moment Q (Stone, IAEA, INDC(NDS)-0833, 2021).", "Spin–orbit coupling is left out, which can move the gradients at and beside Au. In our tests it moved some heavy elements' by next to nothing, and Bi's in Bi₂Se₃ by over half.", "The remaining notes are on the crystal's structure and ground state.", "In our tests on compounds of Rh, Ir, Pd, Pt or Au with oxygen or a halogen, the gap in r²SCAN was typically 30 to 50% narrower than HSE06's, which may itself be too wide.", "With spin–orbit coupling a gap in r²SCAN is usually too narrow, so it needn't be nearer the real one than the gap without."], "values": {"sites": {"La": {"Vzz_1e21_V_per_m2": 27.7, "asymmetry": 0.0, "isotope": "139La", "quadrupole_coupling_size_MHz": 138, "highest_NQR_line_MHz": 29.5}, "Au": {"Vzz_1e21_V_per_m2": -44.2, "asymmetry": 0.0, "Vzz_axis": "along c (towards a neighbouring O)", "isotope": "197Au", "quadrupole_coupling_size_MHz": 584, "highest_NQR_line_MHz": 292}, "O": {"Vzz_1e21_V_per_m2": 9.42, "asymmetry": 0.0, "isotope": "17O", "quadrupole_coupling_size_MHz": 5.83, "highest_NQR_line_MHz": 1.75}}}, "structure": {"cell": {"a": 3.882, "c": 11.889}, "sites": [["La", "2a", 0, 0, 0], ["Au", "2c", "1/3", "2/3", 0.25], ["O", "4f", "1/3", "2/3", 0.0817]], "relaxed_in": "r²SCAN", "starting_structure": "a calculated one from the Materials Project"}, "ground_state": {"method": "r²SCAN", "program": "dft", "energy_above_hull_meV_per_atom": 62, "magnetic_order": "none"}, "notes_on_the_results": {"notes": ["By Löwdin's projections in the DFT code, Au's d orbitals hold 9.52 electrons, and dxy + dx²−y² − (dxz + dyz)/2 − dz² is +0.42, with z along the axis of Vzz. These counts move charge from anions to cations, so they compare only between sites with like neighbours, and to about 0.03 electron. A positive imbalance makes Vzz more positive, but uneven p orbitals, which aren't counted, often outweigh it.", "The gradient at Au is less sure than the known error says. Those of linear gold(I) were 11 to 38% too small, and those of square-planar gold(III) up to 1.9 mm/s off, most of all where the measured one is near zero."]}, "run_times": {"this_property": ["r²SCAN single point with electric field gradients (8 atoms, 400 k-points): 12 s on 4 vCPUs (Intel Xeon).", "r²SCAN single point (8 atoms, 400 k-points): 16 s on 4 vCPUs (Intel Xeon).", "Together these used 1.9 vCPU-minutes."]}}